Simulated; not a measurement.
{"formula": "Mg6CdZnO8", "space_group": "P4/mmm", "property": "Seebeck coefficient against doping and temperature", "of": {"carriers": "holes"}, "method": {"name": "Boltzmann equation at a constant relaxation time, on HSE06's bands with spin–orbit coupling, as our own script fitted them to its levels and r²SCAN's", "program": "The DFT code and BoltzTraP2 26.3.1", "known_error": "In our only tests with gaps over 1 eV in r²SCAN, on three oxides and TiCoSb, whose gaps reach 2.2 eV, it fell short of all 14 measured coefficients, typically by a third. Our checks add no k-points between the lines that a note describes, so a value can occasionally be off by several times what they show, above all where many bands cross near an edge, as in a supercell."}, "notes": ["Each mass is that of one parabolic band with as many holes and the same conductivity or Seebeck coefficient.", "While one sign of carrier conducts, the coefficient depends on how the relaxation time changes with energy, and not on its length. The second set of values has scattering in proportion to the density of states, which in doped crystals missed measurements by more, nearly always falling short, and sometimes had the wrong sign.", "The highest power factor is sought among the dopings of 10¹⁷ to 10²¹ per cm³ that give the coefficient the carriers' own sign, and leave the Fermi level within 0.5 eV of the gap.", "Doping only moves the Fermi level in the static crystal's bands, which is crude at 10²¹ per cm³. Phonon drag and polarons are left out, and whether the crystal can be so doped or so heated isn't calculated.", "The remaining notes are on the crystal's structure and ground state.", "The gap of an oxide of Zn, Cd, In or tetravalent Sn in r²SCAN is often half the real one."], "caution": "Some of these results are doubtful; see the notes after them.", "structure": {"cell": {"a": 4.32, "c": 8.57}, "sites": [["Mg", "1a", 0, 0, 0], ["Mg", "1b", 0, 0, 0.5], ["Mg", "4i", 0, 0.5, 0.2565], ["Cd", "1c", 0.5, 0.5, 0], ["Zn", "1d", 0.5, 0.5, 0.5], ["O", "2e", 0, 0.5, 0.5], ["O", "2f", 0, 0.5, 0], ["O", "2g", 0, 0, 0.25], ["O", "2h", 0.5, 0.5, 0.2651]], "relaxed_in": "r²SCAN", "starting_structure": "a calculated one from the Materials Project"}, "values": {"net_doping_per_cm3": [1e+18, 1e+19, 1e+20, 1e+21], "seebeck_coefficient_microvolt_per_K": {"300 K": [511, 313, 119, 15], "600 K": [571, 372, 175, 41], "900 K": [607, 409, 212, 68]}, "seebeck_coefficient_with_scattering_by_density_of_states_microvolt_per_K": {"300 K": [509, 311, 116, -12], "600 K": [566, 367, 169, -12], "900 K": [595, 397, 198, 2]}, "seebeck_coefficient_by_axis_microvolt_per_K": {"a": {"300 K": [511, 313, 119, 13], "600 K": [571, 372, 175, 33], "900 K": [606, 408, 210, 55]}, "c": {"300 K": [null, null, null, 221], "600 K": [null, null, null, 298], "900 K": [null, null, null, 299]}}, "conductivity_over_relaxation_time_1e18_per_ohm_m_s": {"300 K": [0.045, 0.45, 4.4, 34], "600 K": [0.044, 0.44, 4.3, 34], "900 K": [0.042, 0.42, 4.2, 34]}, "conductivity_over_relaxation_time_by_axis_1e18_per_ohm_m_s": {"a": {"300 K": [0.068, 0.68, 6.7, 51], "600 K": [0.066, 0.66, 6.5, 49], "900 K": [0.064, 0.63, 6.2, 48]}, "c": {"300 K": [null, null, null, 1.1], "600 K": [null, null, null, 3.1], "900 K": [null, null, null, 5.6]}}, "fermi_level_below_the_valence_band_top_eV": {"300 K": [-0.1, -0.04, 0.05, 0.43], "600 K": [-0.24, -0.12, 0.02, 0.42], "900 K": [-0.39, -0.21, -0.01, 0.39]}, "conductivity_mass_in_electron_masses": {"300 K": [0.62, 0.62, 0.63, 0.83], "600 K": [0.64, 0.64, 0.65, 0.83], "900 K": [0.66, 0.67, 0.67, 0.84]}, "seebeck_mass_in_electron_masses": {"300 K": [1.1, 1.1, 0.96, 0.51], "600 K": [0.91, 0.9, 0.83, 0.68], "900 K": [0.8, 0.8, 0.76, 0.78]}, "highest_power_factor_over_relaxation_time_1e10_W_per_m_K2_s": {"300 K": 6.9, "600 K": 13, "900 K": 20}, "doping_at_that_power_factor_per_cm3": {"300 K": 5e+19, "600 K": 1e+20, "900 K": 2e+20}, "seebeck_coefficient_at_that_power_factor_microvolt_per_K": {"300 K": 169, "600 K": 169, "900 K": 170}, "gap_of_these_bands_eV": 2.95}, "ground_state": {"method": "r²SCAN", "program": "dft", "energy_above_hull_meV_per_atom": 79, "magnetic_order": "none"}, "notes_on_the_results": {"notes": ["The bands are r²SCAN's, corrected by a fit to HSE06's own levels at 40 k-points. Near the edges the fit misses a point that is left out of it by about 1 meV, on average.", "The bands have a gap of 2.95 eV, against a gap of 2.07 eV in r²SCAN with spin–orbit coupling.", "Within 0.3 eV of their top, the valence bands have maxima at M (one valley). Valleys with a barrier of under 15 meV between them count as one. Where two bands cross, the interpolation can make the crossing look like a valley.", "The sums count the calculated bands' states within 1.2 eV of the band edges, with BoltzTraP2's limit on the Fermi function's argument (fd._FD_XMAX) set to 60. For the second set, our script finds the mean squared velocity at each energy in bins of 0.005 meV, on up to eight randomly shifted k-meshes.", "BoltzTraP2 interpolated the bands from 278 k-points that symmetry leaves distinct, and misses further points near the edges by about 1 meV. The crystal's lattice planes lie up to 8.6 Å apart, so each k-point near a band edge was put on a line of 12 across the zone, at right angles to those planes. As a check, the sums were repeated with lines of half as many, and with a Fourier series that is smoother from one line to the next, each time with other random shifts. That changes the given tables of Seebeck coefficients and conductivities by 5% or less, with a coefficient's size taken as at least 86 μV/K and at most 500. Any that it changes by over 5%, or doesn't give, is null, as is an axis's coefficient wherever its conductivity is. So is any mass or power factor that rests on one, or itself changes by over 10%, or whose best doping isn't settled. The values along an axis are null wherever it conducts under 2% as well as the best, since the fit's errors of a few meV can exceed the bands' own dispersion along it.", "The values without an axis are for grains of all orientations side by side. It can conduct under 5% as well along c as it does at best, so the coefficient there is of little use."]}, "run_times": {"this_property": ["r²SCAN+SOC single point with band energies, 4 runs (16 atoms, 64 k-points): from 9 s (bands at 10 k-points) to 19 s (bands at 88 k-points) on 16 vCPUs (AMD EPYC), summing to 56 s.", "Gaussian-process model of a hybrid's correction to the bands, 3 runs: 1 s each on 4 vCPUs (Intel Xeon), summing to 3 s.", "HSE06+SOC single point with band energies, 3 runs (16 atoms, 32 k-points, light settings): from 55 s (bands at 9 k-points) to 68 s (bands at 12 k-points) on 16 vCPUs (AMD EPYC), summing to 3.2 min.", "r²SCAN+SOC single point with band energies, 2 runs (16 atoms, 64 k-points, bands at 68 k-points): 33 to 38 s each on 16 vCPUs (Intel Xeon).", "BoltzTraP2, band interpolation and Boltzmann transport, 3 runs (16 atoms, 4 bands): from 7 s (278 irreducible k-points) to 9 s (208 irreducible k-points) on 4 vCPUs (AMD EPYC), summing to 25 s.", "BoltzTraP2, band interpolation and search for valleys (16 atoms, 4 bands, 148 irreducible k-points): 2 s on 4 vCPUs (AMD EPYC).", "Together these used 87 vCPU-minutes."]}}